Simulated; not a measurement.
{"property": "capture of carriers at a defect's level", "host": "rock-salt MgO", "formula": "MgO", "space_group": "Fm-3m", "defect": "Re on a site of Mg", "symbol": "Re_Mg", "level": "(+3/+2)", "series": ["Capture at the levels of Re_Mg in rock-salt MgO", "Capture at the (+3/+2) level of Re_Mg in rock-salt MgO, alone and with a neighbouring defect", "Capture at the (+3/+2) level of defects on a site of Mg in rock-salt MgO", "Capture at the (+3/+2) level of Re on a cation's site, in several hosts"], "method": "Every value is calculated by DFT, and not measured, in our plane-wave PAW DFT code. Each is under its method's name: the screened hybrid HSE06; DD-r²SCAN, which is r²SCAN with a share of 1/ε∞ = 0.333 of unscreened exact exchange; the middle-range hybrid HISS; or plain r²SCAN, whose gap is too narrow. The cell has 160 sites, on r²SCAN's lattice, with one mean-value k-point and smooth cutoffs centred on 510 eV (HSE06 and HISS) and 540 eV (DD-r²SCAN and r²SCAN). Each charge's start came from a search of many sites, shapes and spins in r²SCAN and HSE06. HSE06 relaxed those starts. To find two states that a downhill path joins, one charge's structure is then given the other charge and relaxed. Each method relaxed both states at those spins, and followed each along the line through the minima, with closed shells kept unpolarised. Lower electronic states were searched for at both minima's structures, and not at the other points. The points take a looser SCF tolerance than the default, which moved a test's energy by under 0.2 meV. Where the carrier leaves its orbital on the defect, the difference of the two curves is extended as a straight line. Levels have Kumagai and Oba's correction (Phys. Rev. B 89, 195205), and count from that method's own band edges. The ions beyond the cell are added, as a second vibration that a point charge displaces, to the relaxation energies, Huang–Rhys factors, light, barriers and cross-sections. Cross-sections follow Alkauskas, Yan and Van de Walle (Phys. Rev. B 90, 075202), on each method's anharmonic curves. All take HSE06's electron–phonon coupling with the bands within 26 meV of the edge, uncorrected for the cell's charge, and a point charge's Sommerfeld factor at HSE06's harmonic mean mass. That analysis is by our own code. There is no spin–orbit coupling, dispersion term, vibrational entropy or narrowing of the gap by vibrations.", "lab_check": {"result": "This kind missed most of the marks that were set before it was compared with measurements. Only its levels passed. The figures are HSE06's, mostly for Si, Ge and GaN, and no gate oxide or silicon nitride was checked.", "levels": "Passed in HSE06 and DD-r²SCAN, and missed in the other two. 55 of 57 were found, and missed by 0.13 eV on average (10% of the gap), and by up to 0.67. DD-r²SCAN's missed by 0.13, HISS's by 0.18 and r²SCAN's by 0.28. Differences within a host missed by 0.14 eV, which is 90% of their mean size, though those over 0.2 eV had the right sign in 93% of pairs. The only three in oxides (Ga₂O₃ and ZnO) were all about 0.4 eV too shallow (34 to 71% of their depth). HSE06's gaps of GaN and AlN are 8% too narrow, and the other hybrids' 5 to 16% too wide. Oxides' gaps may be further off.", "relaxation_energies": "Missed. 20 were too large by 0.17 eV on average (53% of the measured mean), as an offset and not a factor, and the other hybrids' were larger still. In GaN about 0.07 eV of that comes from how the measured ones are defined. Changes within a host were good to 28%, and those over 0.1 eV had the right sign in 96% of pairs. Ten phonon energies were 37% too low, largely as they leave out the ions beyond the cell.", "light": "Missed. All 16 energies were too low, by 0.45 eV on average (17%; DD-r²SCAN's missed by 12% and HISS's by 11%) and by up to 1.3 in ZnO, though changes over 0.2 eV within a host all had the right sign. Ten widths in GaN were within 11% on average, but their order was unreliable.", "cross_sections": "Missed badly. 30 of 44 got a value. The 16 that release under three times their relaxation energy were off by a median factor of 10, and by up to 10⁵. The other 14 were off by a median factor of about 6,000, and by up to 10¹⁰ or more, nearly all too low, as were all 7 at attractive centres.", "barriers": "Missed. The cross-sections' own had a value for only 11, which missed by 0.02 eV on average, or as much as their size. Of the 16 classical barriers on the curves, 8 were under 0.1 eV, and the rest were 0.12 to 2.3 eV. So a high barrier or a small cross-section here doesn't show that the real capture is slow."}, "known_error": "A random sample, of 69 levels of 25 defects, was repeated in HSE06 in a cell about twice as large, at one k-point. In gaps over 2 eV the levels moved by 0.3% of the gap on average, the relaxation energies by 1.5% of their mean and the barriers by 5% of theirs. In narrower gaps those were 1.3%, 7% and 27%, the last mostly in a few cases. Cross-sections typically moved under twofold, but at worst by over 10⁵ (in Ge). By the later, fuller set of those repeats, about one in nine distances between the minima, and one in seven Huang–Rhys factors, moved by 10% or more. Searching 26 crossings in all coordinates changed their barriers by about 20% of their mean, and lowered 5 by over 0.1 eV. In a small cell, VASP's HSE06 repeated 172 sums of the two relaxation energies to 0.3% of their mean in the wider gaps, and to 0.5% in the narrower. In one more it ended in another electronic state, and was 55% higher. A barrier that rests on an extended curve is rough. Searching 47 defects again, with three times the random moves, found a state that was over 0.1 eV lower at 5 of their 154 stable charges (3%), all in oxides.", "definitions": "Q is the mass-weighted distance along the straight line from the higher charge's minimum (x = 0) to the lower's (x = 1). A charge's relaxation energy is its energy at the other's structure above its own minimum. Its phonon energy is from the cell's curvature along Q about that minimum, and its Huang–Rhys factor counts the phonons in its relaxation. A barrier on the curves is the least classical energy at which the two states meet, with the carrier at its band's edge. Tunnelling or a crossing off the line can make a real activation energy far lower, and a repulsive centre's field adds to it. Marcus's is (released − λ)²/4λ, for the mean relaxation energy λ, where the two are within twofold. A capture is inverted if it releases more than the final charge's relaxation energy. Light's energies are vertical ones, between the level and that band's edge. They're given where they lie in the gap and both charges keep the carrier on the defect, and don't show that it glows. A width is at half height, for a Gaussian. It takes one vibration along the line for all those in the cell, and so is narrower than they would give wherever soft and stiff ones both take part. A cross-section is for direct capture by many phonons alone, into one final structure, and is the coefficient over √(3kT/m), with the density-of-states mass. It leaves out capture through excited or hydrogen-like states, other vibrations, Auger capture and light, so a real one can be far larger. The carrier is taken to be in its band, though many oxides trap holes by themselves. A host's atom between the sites, with an empty site beside it, has sometimes just swung aside by about 1 Å, with its bonds whole. A small v is a vacancy.", "notes_with_values_in_HSE06_unless_they_name_another_method": ["Some of these results are doubtful; see the notes after them."], "band_gap_eV": {"HSE06": 6.54, "DD-r²SCAN": 8.62, "HISS": 7.81, "r²SCAN": 5.69}, "level_above_valence_band_eV": {"HSE06": 1.08, "DD-r²SCAN": 1.84, "HISS": 1.47, "r²SCAN": 0.43}, "distance_between_the_minima_u½Å": {"HSE06": 1.04, "DD-r²SCAN": 1.07, "HISS": 1.06, "r²SCAN": 1.01}, "longest_move_of_an_atom_Å": {"HSE06": 0.09, "DD-r²SCAN": 0.09, "HISS": 0.09, "r²SCAN": 0.09}, "part_of_each_relaxation_energy_from_ions_beyond_the_cell_eV": 0.42, "states": [{"charge": 3, "net_spin_μB": 2, "structure_in_HSE06": "One Re lies on a 6-fold site of Mg, with 6 O at 1.95 to 2.02 Å.", "relaxation_energy_eV": {"HSE06": 1.16, "DD-r²SCAN": 1.26, "HISS": 1.27, "r²SCAN": 1.05}, "phonon_energy_meV": {"HSE06": 79, "DD-r²SCAN": 81, "HISS": 82, "r²SCAN": 77}, "Huang_Rhys_factor": {"HSE06": 14.0, "DD-r²SCAN": 15.0, "HISS": 15.0, "r²SCAN": 13.0}}, {"charge": 2, "net_spin_μB": 3, "structure_in_HSE06": "One Re lies on a 6-fold site of Mg, with 6 O at 2.04 Å.", "relaxation_energy_eV": {"HSE06": 1.21, "DD-r²SCAN": 1.29, "HISS": 1.3, "r²SCAN": 1.14}, "phonon_energy_meV": {"HSE06": 76, "DD-r²SCAN": 78, "HISS": 79, "r²SCAN": 76}, "Huang_Rhys_factor": {"HSE06": 15.0, "DD-r²SCAN": 16.0, "HISS": 16.0, "r²SCAN": 14.0}}], "electron_capture": {"reaction": "Re_Mg(+3) + e⁻ → Re_Mg(+2)", "centre": "attractive", "energy_released_eV": {"HSE06": 5.46, "DD-r²SCAN": 6.78, "HISS": 6.34, "r²SCAN": 5.26}, "barrier_on_the_curves_eV": {"HSE06": "over 2.5", "DD-r²SCAN": "over 2.5", "HISS": "over 2.5", "r²SCAN": "over 2.5"}, "Marcus's_barrier_eV": {"HSE06": "over 2.5", "DD-r²SCAN": "over 2.5", "HISS": "over 2.5", "r²SCAN": "over 2.5"}, "emitted_light_eV": {"HSE06": 4.25, "DD-r²SCAN": 5.49, "HISS": 5.04, "r²SCAN": 4.12}, "its_width_at_0_K_eV": {"HSE06": 0.75, "DD-r²SCAN": 0.78, "HISS": 0.78, "r²SCAN": 0.73}, "absorbed_light_that_frees_the_carrier_eV": {"DD-r²SCAN": 8.04, "HISS": 7.61}, "doubts_on_the_cross_section": "In HSE06 the capture releases over three times its relaxation energy, where one vibration gives far too little, and other routes usually take over. The coupling along the line is very weak, as it is where symmetry forbids it, so other vibrations, or a band just past the edge, may carry the capture. An attractive centre often captures much faster through its hydrogen-like states.", "direct_multiphonon_cross_section_at_300_K_cm²": {"HSE06": "under 1e-24", "DD-r²SCAN": "under 1e-24", "HISS": "under 1e-24", "r²SCAN": "under 1e-24"}, "in_HSE06": {"coupling_eV_per_u½Å": 0.0, "coupling_taken_at": "Re_Mg(+3)", "Sommerfeld_factor_at_300_K": 30.0}}, "hole_capture": {"reaction": "Re_Mg(+2) + h⁺ → Re_Mg(+3)", "centre": "repulsive", "energy_released_eV": {"HSE06": 1.08, "DD-r²SCAN": 1.84, "HISS": 1.47, "r²SCAN": 0.43}, "barrier_rests_on_an_extended_curve_in": "HSE06, DD-r²SCAN, HISS and r²SCAN", "barrier_on_the_curves_eV": {"HSE06": 0.0, "DD-r²SCAN": 0.06, "HISS": 0.01}, "Marcus's_barrier_eV": {"HSE06": 0.0, "DD-r²SCAN": 0.06, "HISS": 0.01, "r²SCAN": 0.1}, "emitted_light_eV": {"DD-r²SCAN": 0.58, "HISS": 0.2}, "absorbed_light_that_frees_the_carrier_eV": {"HSE06": 2.29, "DD-r²SCAN": 3.14, "HISS": 2.77, "r²SCAN": 1.57}, "doubts_on_the_cross_section": "The coupling along the line is very weak, as it is where symmetry forbids it, so other vibrations, or a band just past the edge, may carry the capture. A point charge overstates the repulsion of so heavy or weakly screened a carrier.", "direct_multiphonon_cross_section_at_300_K_cm²": {"HSE06": "under 1e-24", "DD-r²SCAN": "under 1e-24", "HISS": "under 1e-24", "r²SCAN": "under 1e-24"}, "in_HSE06": {"coupling_eV_per_u½Å": 0.0002, "coupling_taken_at": "Re_Mg(+3)", "Sommerfeld_factor_at_300_K": 5.8e-06}}, "agreement_between_methods": {"the_level_lies": {"in the gap's lower half": "HSE06, DD-r²SCAN, HISS and r²SCAN"}, "the_lower_barrier_on_the_curves_is": {"the hole's": "HSE06, DD-r²SCAN, HISS and r²SCAN"}, "the_electron's_capture_is": {"inverted": "HSE06, DD-r²SCAN, HISS and r²SCAN"}, "the_hole's_capture_is": {"not inverted": "HSE06 and r²SCAN", "inverted": "DD-r²SCAN and HISS"}, "range_of_λ_among_the_hybrids_as_percent_of_its_mean": 8}, "atoms_in_HSE06": {"orbital_that_takes_the_carrier": "By Löwdin's projections at x = 0.5 and one k-point, which can make like atoms differ, it has 63% on Re1 (mostly d), 8% on O2 (mostly p), 8% on O1 (mostly p), 8% on O3 (mostly p) and 8% on O4 (mostly p), and 0% on the half of the atoms that is furthest from the defect.", "bonds_and_near_distances_that_change_most_Å_from_+3_to_+2": ["O3–Mg3 2.353 → 2.224", "Mg4–O4 2.353 → 2.224", "Mg2–O1 2.351 → 2.222", "O2–Mg1 2.351 → 2.223", "O3–Re1 1.946 → 2.036", "O1–Re1 1.946 → 2.036"], "columns": "atom | place at x = 0, in Å from the defect's middle | move to x = 1, in Å | moments at x = 0 and 1, in μB | Bader charges likewise", "nearest_atoms": ["Re1 | 0.00 0.00 0.00 | 0.00 0.00 0.00 | 1.44 2.22 | 2.58 2.19", "O1 | -1.95 0.00 0.00 | -0.09 0.00 0.00 | 0.06 0.10 | -1.47 -1.55", "O2 | 1.95 0.00 0.00 | 0.09 0.00 0.00 | 0.06 0.10 | -1.47 -1.55", "O3 | 0.00 -1.95 0.00 | 0.00 -0.09 0.00 | 0.06 0.10 | -1.47 -1.55", "O4 | 0.00 1.95 0.00 | 0.00 0.09 0.00 | 0.06 0.10 | -1.47 -1.55", "O5 | 0.00 0.00 2.02 | 0.00 0.00 0.02 | 0.10 0.10 | -1.52 -1.55", "O6 | 0.00 0.00 -2.02 | 0.00 0.00 -0.02 | 0.10 0.10 | -1.52 -1.55", "Mg1 | 4.30 0.00 0.00 | -0.04 0.00 0.00 | 0.00 0.00 | 1.74 1.74", "Mg2 | -4.30 0.00 0.00 | 0.04 0.00 0.00 | 0.00 0.00 | 1.74 1.74", "Mg3 | 0.00 -4.30 0.00 | 0.00 0.04 0.00 | 0.00 0.00 | 1.74 1.74", "Mg4 | 0.00 4.30 0.00 | 0.00 -0.04 0.00 | 0.00 0.00 | 1.74 1.74"]}, "curves_in_HSE06": {"columns": "x | Q in u½Å | the cell's energy in eV above its own minimum, of Re_Mg(+3) | of Re_Mg(+2). Brackets mark a point that the curve leaves out, as one charge's electrons are changing their state there or before it, and a dash one that wasn't obtained.", "points": ["-1.67 | -1.74 | 2.618 | 6.232", "-1.25 | -1.31 | 1.415 | 4.309", "-0.84 | -0.87 | 0.613 | 2.800", "-0.42 | -0.44 | 0.149 | 1.630", "0.00 | 0.00 | 0.000 | 0.790", "0.25 | 0.26 | 0.050 | 0.439", "0.50 | 0.52 | 0.196 | 0.193", "0.75 | 0.78 | 0.434 | 0.048", "1.00 | 1.04 | (0.742) | 0.000", "1.43 | 1.49 | (1.398) | 0.136", "1.90 | 1.98 | – | 0.595", "2.39 | 2.49 | – | 1.398", "2.90 | 3.02 | – | 2.602"]}, "host_crystal": {"primitive_cell_Å": ["2.1019 -2.1019 0.0000", "-2.1019 0.0000 -2.1019", "2.1019 2.1019 0.0000"], "supercell_matrix": [[1, 4, 5], [-1, -2, 3], [3, -2, -1]], "nearest_image_Å": 12.6, "means_over_directions_in_r²SCAN": {"optical_permittivity": 3.01, "static_permittivity": 9.8, "mean_longitudinal_optical_phonon_meV": 89}, "masses_of_one_band_and_valley_in_HSE06": {"electron": {"density_of_states": 0.36, "harmonic_mean": 0.36}, "hole": {"density_of_states": 2.3, "harmonic_mean": 0.86}}}, "notes_on_the_results": {"notes_with_values_in_HSE06_unless_they_name_another_method": ["In HSE06, DD-r²SCAN, HISS and r²SCAN the carrier changes its orbital on the defect between the minima. The curves keep to one orbital, so barriers beyond that change are less sure."]}, "run_times": ["HSE06 relaxation and search for lower electronic states in our DFT code, 3 runs (160 atoms): 21 to 36 s each on one H100.", "HSE06 in our DFT code: both charges' relaxations, the points of both curves, and the searches for lower electronic states (160 atoms): 210 s on one H100.", "HSE06 relaxation of the perfect supercell, and band edges in the primitive cell, in our DFT code (160 atoms): 14 s on one H200.", "HSE06 electron–phonon couplings with the band edges in our DFT code (160 atoms): 143 s on one H100.", "DD-r²SCAN in our DFT code: both charges' relaxations, the points of both curves, and the searches for lower electronic states (160 atoms): 328 s on one H100.", "DD-r²SCAN relaxation of the perfect supercell, and band edges in the primitive cell, in our DFT code (160 atoms): 20 s on one H200.", "HISS in our DFT code: both charges' relaxations, the points of both curves, and the searches for lower electronic states (160 atoms): 404 s on one H100.", "HISS relaxation of the perfect supercell, and band edges in the primitive cell, in our DFT code (160 atoms): 35 s on one H200.", "r²SCAN in our DFT code: both charges' relaxations, the points of both curves, and the searches for lower electronic states (160 atoms): 1,098 s on 32 vCPUs (AMD EPYC 9755).", "r²SCAN relaxation of the perfect supercell, and band edges in the primitive cell, in our DFT code (160 atoms): 13 s on 32 vCPUs (AMD EPYC)."]}